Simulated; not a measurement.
{"formula": "CH2N6O2", "space_group": "P-1", "property": "effective masses", "method": {"name": "r²SCAN+rVV10 without spin–orbit coupling or phonons, as the bare bands' conductivity masses, averaged over each edge's carriers at 300 K", "program": "The DFT code and BoltzTraP2 26.3.1"}, "notes": ["A carrier's mass is the harmonic mean over directions.", "The distance to the next band is the least at one k-point, among the states within 0.1 eV of the edge.", "A density-of-states mass gives the effective density of states at 300 K, and can lie under the conductivity mass where a band isn't parabolic.", "Values are capped at 50 mₑ. A heavier mass is only rough, and the interpolation's noise can make it far too light.", "Coordinates of k are in the reciprocal axes of the conventional cell.", "The remaining notes are on the crystal's structure and ground state.", "In a crystal of molecules, the gap in r²SCAN+rVV10 was typically 35 to 45% narrower than by G₀W₀ in our tests."], "caution": "Some of these results are doubtful; see the notes after them.", "structure": {"cell": {"a": 7.058, "b": 7.686, "c": 9.678, "alpha": 74.1, "beta": 69.17, "gamma": 81.3}, "sites": [["C", "2i", 0.0523, 0.4912, 0.2242], ["C", "2i", 0.2973, -0.002, 0.7493], ["H", "2i", 0.1329, 0.8271, 0.9372], ["H", "2i", 0.2037, 0.6516, 0.2792], ["H", "2i", 0.3492, 0.537, 0.1367], ["H", "2i", 0.361, 0.8926, 0.9425], ["O", "2i", 0.1522, 0.2418, 0.9628], ["O", "2i", 0.2609, 0.7893, 0.3829], ["O", "2i", 0.3653, 0.3719, 0.0111], ["O", "2i", 0.3988, 0.9612, 0.1589], ["N", "2i", 0.0281, 0.3807, 0.147], ["N", "2i", 0.1217, 0.4662, 0.6632], ["N", "2i", 0.145, 0.0016, 0.689], ["N", "2i", 0.1732, 0.096, 0.5577], ["N", "2i", 0.1741, 0.1738, 0.4411], ["N", "2i", 0.19, 0.3317, 0.0373], ["N", "2i", 0.2133, 0.5691, 0.2097], ["N", "2i", 0.2803, 0.5196, 0.6613], ["N", "2i", 0.2666, 0.8899, 0.8853], ["N", "2i", 0.4005, 0.8853, 0.2888], ["N", "2i", 0.4344, 0.5574, 0.6473], ["N", "2i", 0.4507, 0.1033, 0.6587]], "relaxed_in": "r²SCAN+rVV10", "starting_structure": "a measured one from the Crystallography Open Database"}, "values": {"electron_mass_mₑ": 7.0, "electron_masses_by_direction_mₑ": {"at 3° from a": 2.6, "at 12° from b": 33, "normal to the ab plane": "over 50"}, "electron_density_of_states_mass_mₑ": 7.4, "effective_density_of_conduction_states_at_300_K_per_cm3": 5e+20, "conduction_bottom_at": "Γ", "distance_to_the_next_conduction_band_eV": 0.05, "hole_mass_mₑ": 45, "hole_masses_by_direction_mₑ": {"at 12° from the normal to the ab plane": 23, "at 18° from b": "over 50", "at 19° from the normal to the bc plane": "over 50"}, "hole_density_of_states_mass_mₑ": 20, "effective_density_of_valence_states_at_300_K_per_cm3": 2.3e+21, "valence_top_at": "zone-boundary point k = (0.5, 0.5, 0)", "distance_to_the_next_valence_band_eV": 0.0}, "ground_state": {"method": "r²SCAN+rVV10", "program": "dft", "energy_above_hull_meV_per_atom": 598, "magnetic_order": "none"}, "notes_on_the_results": {"notes": ["Electrons, whose edge lies at Γ: 2.65 mₑ at 3° from a, 32.6 at 12° from b and 53 normal to the ab plane, with a harmonic mean of 7.03. Their density-of-states mass, with all bands and valleys, is 7.38 mₑ. At the edge's own wavevector, the next band lies 0.17 eV higher. Among the states within 0.1 eV of the edge, that vertical distance falls to about 0.05 eV.", "Holes, whose edge lies at the zone-boundary point k = (0.5, 0.5, 0): 23.2 mₑ at 12° from the normal to the ab plane, 61 at 18° from b and 130 at 19° from the normal to the bc plane, with a harmonic mean of 44.6. Their density-of-states mass, with all bands and valleys, is 20.1 mₑ. At the edge's own wavevector, the next band lies 0.09 eV lower. Among the states within 0.1 eV of the edge, that vertical distance falls to zero.", "HSE06 puts the valence top at zone-boundary point k = (0.5, 0, 0), so the holes' masses may differ from these.", "The remaining notes are on the crystal's structure and ground state.", "Its volume ends 7% smaller than in the measured structure from which it began. The calculation leaves out thermal and zero-point expansion."], "on_the_method": {"known_error": "We have no test on crystals of molecules or on bands as narrow as its electrons' and holes', whose masses depend strongly on the functional, and whose real carriers often hop as small polarons."}}, "run_times": {"this_property": ["r²SCAN+rVV10 single point with band energies, 5 runs (44 atoms, 24 k-points): from 8 s (bands at 1 k-point) to 39 s (bands at 320 k-points) on 16 vCPUs (AMD EPYC), summing to 2.0 min.", "BoltzTraP2, band interpolation and Boltzmann transport (44 atoms, 12 bands, 327 irreducible k-points): 5 s on 4 vCPUs (AMD EPYC).", "Together these used 33 vCPU-minutes."]}}